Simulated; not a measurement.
{"formula": "Sr2IrCu3Sn4", "space_group": "P-4m2", "property": "orbital make-up of the electronic states", "method": {"name": "r²SCAN, with Löwdin's projections of the states", "program": "our DFT code", "known_error": "In our tests on 61 crystals, our DFT code and VASP agreed within 0.05 eV on a centre and 1 point on a share nine times in ten, but another choice of orbitals often changes a share by 10 to 60% of itself, and typically moves a centre by 0.1 eV, or by 0.3 for an early metal's d and 0.7 for a metal's p."}, "notes": ["Our DFT code projects the states on free atoms' orbitals, made orthogonal by Löwdin's method, and our own script averages over energy, so counts and shares are approximate.", "A shell's centre is the mean energy of the middle 80% of its filled states, over all its element's atoms, and its marks are the means around their 10% and 90% points. Its count includes its share of the bonds, so a formally empty shell has one too.", "Energies are from the Fermi level, and states are counted down to −12 eV, or −17 for Sn 5s and Sn 5p. A shell may have gaps between its marks, so its centre is a mean and needn't be a level. Weight in a distant band can pull a mark far out, and the centre too.", "Densities of states are of both spins, and are converged to about 5%, except beside narrow peaks and in dips. Those at the Fermi level are averaged over about 0.1 eV, so beside a steep edge they take in its tail.", "The rest of the states lies in shells that aren't named, such as most elements' outer s, or in no orbital, as between the atoms. Most metals' empty p shells aren't projected on, so their neighbours' counts and shares take in part of that weight.", "The empty d shell of Sr is projected on for the shares, and not for the counts.", "The d shell of Sr is wide enough to take in part of the neighbours' states, so its weight at the Fermi level can be too high.", "These states are calculated without spin–orbit coupling, which would split Ir 5d and Sn 5p."], "structure": {"cell": {"a": 4.537, "c": 10.791}, "sites": [["Sr", "2g", 0, 0.5, 0.2431], ["Ir", "1a", 0, 0, 0], ["Cu", "1b", 0.5, 0.5, 0], ["Cu", "2g", 0, 0.5, 0.6339], ["Sn", "1c", 0.5, 0.5, 0.5], ["Sn", "1d", 0, 0, 0.5], ["Sn", "2g", 0, 0.5, 0.8757]], "relaxed_in": "r²SCAN", "starting_structure": "a calculated one from the Alexandria database"}, "values": {"filled_shells": {"Ir 5d": {"electrons_per_atom": 8.3, "centre_eV": -2.44, "lower_mark_eV": -4.2, "upper_mark_eV": -0.8}, "Cu 3d": {"electrons_per_atom": 9.8, "centre_eV": -3.26, "lower_mark_eV": -3.9, "upper_mark_eV": -2.5}, "Sn 5s": {"electrons_per_atom": 1.6, "centre_eV": -7.59, "lower_mark_eV": -9.6, "upper_mark_eV": -2.5}, "Sn 5p": {"electrons_per_atom": 3.2, "centre_eV": -2.92, "lower_mark_eV": -5.8, "upper_mark_eV": -0.6}}, "states_at_the_fermi_level_per_eV_per_atom": 0.46, "mean_states_per_eV_per_atom_in_ranges_from_the_fermi_level": {"−1.5 to 0 eV": 0.49, "−0.3 to 0 eV": 0.44, "0 to 0.3 eV": 0.46, "0 to 1.5 eV": 0.37}, "shares_at_the_fermi_level_percent": {"Sn 5p": 38, "Ir 5d": 21, "Sr 4d": 19, "Cu 3d": 7, "Sn 5s": 5, "the rest": 9}, "states_at_the_fermi_level_per_eV_per_atom_of_its_element": {"Sr 4d": 0.43, "Ir 5d": 0.98, "Cu 3d": 0.11, "Sn 5s": 0.055, "Sn 5p": 0.44}}, "ground_state": {"method": "r²SCAN", "program": "our DFT code", "energy_above_hull_meV_per_atom": 58, "magnetic_order": "none"}, "notes_on_the_results": {"notes": ["Within 1.5 eV of the Fermi level the density of states, per eV and atom and averaged over about 0.1 eV, is highest (0.60) at −1.25 eV. Within 1.5 eV of the Fermi level it is lowest (0.21) at +1.45 eV."]}, "run_times": {"this_property": ["Our DFT code, r²SCAN single point with density of states, 2 runs (10 atoms, 256 k-points, 1,350-point k-mesh for the density of states): 43 to 47 s each on 16 vCPUs (AMD EPYC).", "Of these, the runs added for the analysis of the shells (methods run: r²SCAN) used 11 vCPU-minutes.", "Of these, the runs added for the analysis of the Fermi level (methods run: r²SCAN) used 13 vCPU-minutes.", "A calculation may also rest on runs that weren't added for it."]}}